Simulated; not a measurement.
{"formula": "Bi4Ge3O12", "space_group": "I-43d", "property": "relaxed structure and ground state", "method": {"name": "optB88-vdW", "program": "VASP 6.6.1", "in_general": "The crystal is relaxed with density functional theory in VASP, a plane-wave PAW code, using optB88-vdW, a nonlocal van der Waals functional, with spin. DFT starts from a learned potential's guess (PET-MAD or PET-OMat) where that lies near the starting structure, and from the starting structure too where the guess goes far. A few collinear magnetic orders are tried wherever a moment survives, and the relaxation keeps the starting symmetry unless such an order lowers it. All this is at 0 K, for perfectly ordered crystals, without zero-point energy, spin–orbit coupling or a Hubbard U. VASP gives the energies, forces and stresses, and our own optimiser moves the atoms and the cell, with the stress corrected for the finite cutoff.", "caveats": ["Spin–orbit coupling, which is left out, may narrow this gap. In our tests on 266 insulators with bismuth, pooled over methods from PBE and r²SCAN to hybrids and G₀W₀, it took 0.45 eV off the gap in the median, and up to 1.7."]}, "values": {"volume_Å3_per_atom": 15.58, "density_g_per_cm3": 6.99, "formation_energy_eV_per_atom": -1.629, "band_gap_eV": 3.56, "least_direct_gap_eV": 3.59, "magnetic_order": "none"}, "structure": {"cell": {"a": 10.579}, "sites": [["Bi", "16c", 0.0845, 0.0845, 0.0845], ["Ge", "12a", 0.375, 0, 0.25], ["O", "48e", 0.0401, 0.1254, 0.6776]], "relaxed_in": "optB88-vdW", "starting_structure": "a measured one from the Crystallography Open Database", "before_relaxation": {"space_group": "I-43d", "cell": {"a": 10.524}, "sites": [["Bi", "16c", 0.0875, 0.0875, 0.0875], ["Ge", "12a", 0.375, 0, 0.25], ["O", "48e", 0.0377, 0.1233, 0.6805]]}}, "measured": ["Measured at an unlisted temperature: a = 10.524 Å (Kristallografiya 35, 361, 1990; COD 1536787). The relaxed volume is 1.6% larger. In the measured cell, the relaxed fractional coordinates put every atom within 0.06 Å of its measured place."], "notes_on_the_results": {"notes": ["Relaxed Bi₄Ge₃O₁₂: space group I-43d, 38 atoms in the primitive cell, 15.58 Å³ per atom, 6.99 g/cm³", "Neighbours: Bi has 6 O (3 at 2.22 and 3 at 2.58 Å). Ge has 4 O at 1.78 Å [GeO₄ tetrahedron, angles 105 to 119°]. O has 1 Ge at 1.78 Å and 2 Bi at 2.22 and 2.58 Å. The shortest Bi–Ge distance is 3.65 Å and Bi–Bi 3.93 Å.", "Formation energy: −1.629 eV per atom, from rhombohedral Bi (space group R-3m), Ge (space group Fd-3m) and O₂ molecules.", "Magnetism: no moments survive from a start with parallel spins.", "Band gap (optB88-vdW): 3.56 eV, indirect, from H to a point near k = (0.73, 0.07, 0). At their nearest, the two edges' k-points lie 0.16 Å⁻¹ apart. The least direct gap is 3.59 eV, at a point near k = (0.8, 0, 0). Spin–orbit coupling, which is left out, may narrow this gap. In our tests on 266 insulators with bismuth, pooled over methods from PBE and r²SCAN to hybrids and G₀W₀, it took 0.45 eV off the gap in the median, and up to 1.7. Here k is in the reciprocal axes of the conventional cell."]}, "run_times": {"this_calculation": ["The learned potential PET-MAD, first guess at the structure, which DFT may not use (38 atoms): 11 s on 4 vCPUs (AMD EPYC).", "VASP, optB88-vdW single point, 2 runs (38 atoms): 3.2 min (2×2×2 k-mesh, spin-polarised, light settings) and 4.5 min (32 k-points) on 32 vCPUs (AMD EPYC).", "The learned potential PET-OMat, finite-difference Hessian to precondition DFT's relaxation (38 atoms): 10 s on 4 vCPUs (AMD EPYC).", "VASP, optB88-vdW relaxation (38 atoms, 2×2×2 k-mesh, 3 steps): 6.5 min on 32 vCPUs (Intel Xeon).", "VASP, optB88-vdW single point with band energies (38 atoms, 3×3×3 k-mesh, bands at 34 k-points): 11 min on 32 vCPUs (AMD EPYC).", "Together these used 14 vCPU-hours."]}}